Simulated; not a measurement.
{"formula": "RaSn(BO3)2", "space_group": "R-3", "property": "electric field gradients and quadrupole couplings", "method": {"name": "r²SCAN", "program": "dft", "known_error": "In our tests on 74 crystals, 83 quadrupole couplings of various elements lay typically 10% from the measured ones, and within 25% four times in five, though small ones can be far off."}, "notes": ["The gradients are for atoms at rest. Vzz is the tensor's principal value of largest size. A coupling is the size of eQVzz/h, for the isotope's tabulated quadrupole moment Q (Stone, IAEA, INDC(NDS)-0833, 2021).", "Spin–orbit coupling is left out, which can move the gradients at and beside Sn. In our tests it moved some heavy elements' by next to nothing, and Bi's in Bi₂Se₃ by over half.", "We haven't compared a gradient at Ra with measurement, so the known error doesn't cover it.", "The remaining notes are on the crystal's structure and ground state.", "Nearly all the compounds of Ra from which the hull is built are copies of like elements' compounds, so a missing competing phase is likelier than usual.", "The gap in r²SCAN is typically 20 to 30% too narrow, by our tests."], "caution": "Some of these results are doubtful; see the notes after them.", "structure": {"cell": {"a": 5.085, "c": 17.922}, "sites": [["Ra", "3a", 0, 0, 0], ["Sn", "3b", 0, 0, 0.5], ["B", "6c", 0, 0, 0.2302], ["O", "18f", 0.0325, 0.4446, 0.9011]], "relaxed_in": "r²SCAN", "starting_structure": "a guess, made by putting other elements into another crystal's structure, with its cell estimated from like compounds, by learned potentials and a fit to DFT's volumes"}, "values": {"sites": {"Ra": {"Vzz_1e21_V_per_m2": -16.3, "asymmetry": 0.0}, "Sn": {"Vzz_1e21_V_per_m2": 1.51, "asymmetry": 0.0}, "B": {"Vzz_1e21_V_per_m2": 2.74, "asymmetry": 0.0, "Vzz_axis": "along c", "isotope": "11B", "quadrupole_coupling_size_MHz": 2.69, "highest_NQR_line_MHz": 1.35}, "O": {"Vzz_1e21_V_per_m2": 8.09, "asymmetry": 0.98, "isotope": "17O", "quadrupole_coupling_size_MHz": 5.01, "highest_NQR_line_MHz": 1.33}}}, "ground_state": {"method": "r²SCAN", "program": "dft", "energy_above_hull_meV_per_atom": 0, "magnetic_order": "none"}, "notes_on_the_results": {"notes": ["By Löwdin's projections, B's p orbital along the axis of Vzz holds 0.52 electrons, and the two across it 0.64 each on average. These counts move charge from anions to cations, so they compare only between sites with like neighbours, and to about 0.03 electron. In our tests an imbalance of under 0.2 electron followed the gradient poorly.", "Where the asymmetry is near 1, Vzz's sign and axis say little."]}, "run_times": {"this_property": ["r²SCAN single point with electric field gradients (10 atoms, 320 k-points): 11 s on 4 vCPUs (Intel Xeon).", "r²SCAN single point (10 atoms, 320 k-points): 17 s on 4 vCPUs (Intel Xeon).", "Together these used 1.9 vCPU-minutes."]}}